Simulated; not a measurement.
{"subject": "Si with Te on 1.56% of the Si sites (7.7×10²⁰ cm⁻³)", "series": ["Dopants on 1.56% of the Si sites of Si (7.7×10²⁰ cm⁻³)", "Te in Si"], "host": {"name": "Si", "space_group": "Fd-3m", "conventional_vectors_ang": {"a": [5.444, 0.0, 0.0], "b": [0.0, 5.444, 0.0], "c": [0.0, 0.0, 5.444]}, "about": "Its lattice was relaxed beforehand in our DFT code, with r²SCAN.", "conduction_edge_at": "0.83 of the way from Γ to X", "valence_edge_at": "Γ"}, "cell": {"about": "One neutral dopant in a periodic cell with the undoped lattice, so the dopants form an ordered array, all of them substitutional, with no pairs, clusters or compensating defects. It doesn't show whether so much can be dissolved, or how much of it would be active in a real sample. In particular, one neutral dopant can't form a negative DX centre by taking another's electron.", "formula": "Si63Te", "nearest_dopants_apart_ang": 10.9, "vectors_ang": [[10.889, 0.0, 0.0], [0.0, 10.889, 0.0], [0.0, 0.0, 10.889]]}, "structure": {"method": "r²SCAN in VASP 6.6.1 (our patched build), on a k-mesh of 3×3×3, through Γ, with our own optimiser. PBEsol first relaxed 6 starts with no symmetry in a cell of 64 atoms: the dopant on its site, with its neighbours moved out or in, with a bond broken in either of two ways, and shaken. r²SCAN then relaxed the lowest few there, each with the symmetry that it nearly had, and the best once more with no symmetry and a bond stretched. A form with less symmetry is taken only if it's lower by about 0.03 eV. In r²SCAN, a dopant whose valence differs from the replaced atom's began with a moment, and unless one is given lost it, or was lower without it. A hybrid's own relaxation, which wasn't run, might trap a carrier that this leaves free.", "known_error": "The search can miss a lower form for a dopant with two or more spare electrons. ", "site": "Si site, beside 4 Si", "point_group": "-43m", "keeps_the_site's_symmetry": true, "dopant's_move_ang": 0.0, "bonds_ang": ["Si 2.643", "Si 2.643", "Si 2.643", "Si 2.643"], "the_replaced_atom's_bonds_ang": ["Si 2.357", "Si 2.357", "Si 2.357", "Si 2.357"], "atoms_near_the_dopant_ang": ["Te 0.000 0.000 0.000", "Si -1.526 -1.526 -1.526", "Si -1.526 1.526 1.526", "Si 1.526 -1.526 1.526", "Si 1.526 1.526 -1.526", "Si 0.023 2.757 2.757", "Si -0.023 2.757 -2.757", "Si -0.023 -2.757 2.757", "Si 0.023 -2.757 -2.757", "Si 2.757 0.023 2.757", "Si 2.757 -0.023 -2.757", "Si 2.757 2.757 0.023", "Si 2.757 -2.757 -0.023", "Si -2.757 -0.023 2.757", "Si -2.757 0.023 -2.757", "Si -2.757 2.757 -0.023", "Si -2.757 -2.757 0.023"]}, "lattice_strain": {"method": "r²SCAN in VASP 6.6.1 (our patched build): the doped cell's stress, less the undoped cell's and corrected for the plane waves' cutoff and the forces left on its atoms, over the host's stiffness. This is the strain that would free the cell, to first order, averaged over the dopant's orientations. It includes the free carriers' own effect. The bands below are at the undoped lattice, and the gap's further change is the undoped host's under this strain, in r²SCAN.", "known_error": "Against measured lattices, for 17 dopants in Si, Ge, diamond, GaAs, GaSb and two oxides, the median error in the strain over the dopants' density was 0.25 Å³, or 9%, with every sign right, which passed our check. In those oxides, Nb's in SrTiO₃ was 1% too large, and Sn's in In₂O₃ 37% too small. It has no layered host.", "mean_linear_strain_percent": 0.26, "linear_strain_over_the_dopants'_density_ang3": 3.36, "gap's_further_change_eV": 0.013}, "bands": {"method": "Each method is a self-consistent run in VASP 6.6.1 (our patched build) on the structure above, with a Gaussian smearing of 0.08 eV and no spin–orbit coupling. Our own script unfolds its orbitals by projecting them on the host's Bloch states. A doped cell's band edge is where most of the weight of the host's edge state has gone, so the dopant's own states may lie in the gap beyond it. Where the dopant splits degenerate states, an edge or valley is the mean of those that fold onto one k-point of the cell. Changes are from the same cell with no dopant, and an edge's own shift is against the mean potential at the cores of the host's atoms beyond the dopant's neighbours. A share on an atom is that of the weight within all the atoms' spheres. Carriers count as free where over half of their orbital (or 35%, if that gives a whole number of them) lies on the host's few states nearest the edge, or nearly all on its nearest dozen, and the edge itself holds some. Two filled orbitals that share one such state evenly count as one. The plane waves reach 330 eV, with the PAW files Si_GW and Te_GW. The undoped host's Fermi surface for that many carriers comes from fine k-meshes of its primitive cell, in the same method, at 0 K, and gives the rigid bands' values. The unfolded band's shift and slope at 4 pairs of k-points then give the values with the dopant, and those with the same carriers in a uniform background in its place. Those points lie away from the array's Bragg planes, on HSE06's surface for the nearest of 0.5, 1, 2 or 3 carriers in the cell. An ordered array also slows an orbital just by mixing in the host's states that it folds nearby, as a random alloy wouldn't. So the slope is divided by that which the same mixture of up to 14 of the nearest would have in the rigid bands. The Fermi level and the edges keep the array's repulsion between those states, except among nearly level ones, whose mean is taken. The optical mass is ne²/ε₀ωp², with ωp unscreened, so a measured plasma edge lies lower by about √ε∞. It has no enhancement by phonons. None of these functionals has the carriers' dynamical screening, which narrows a real doped crystal's gap, and only the hybrid has part of their exchange. The array folds host states near the conduction edge onto each other, and the dopant's self-consistent potential mixes them. The scattering potential is the root-mean-square matrix element between those that first become nearly level, about 0.04 eV from the edge and 0.58 Å⁻¹ apart, times the cell's volume. Where a second band is nearly level at the same wavevector, the mean includes the element with it too, which may be zero by symmetry. In the Born approximation the rate of scattering between them goes as its square. It isn't a mobility, and says nothing of scattering between other states. It's left out where the dopant mixes them strongly with further levels.", "known_error": "The masses missed our check against measured plasma energies: for 10 pairs of host and dopant, HSE06's median error was 32%, and the meta-GGAs' 19 to 34%. In HSE06, Mo in In₂O₃ got no mass, and counts as a miss. P in Ge was within 1%, Sn in In₂O₃ about 10% too light, C in GaAs 45% too heavy, and Nb in SrTiO₃ 65% too light. Two labs' masses for Al in ZnO themselves differ by a factor of 1.8. The rise of the absorption edge, or of the Fermi level over the valence edge, missed our check: for 10 donors in oxides and GaN, HSE06's was always above the measured one, by a median of 0.24 eV, or 82%, and the meta-GGAs' by 0.23 to 0.29 eV. It had the right order in 39 of the 41 pairs of one lab's samples that differ by over 0.05 eV. The gap's narrowing by carriers missed our check: for Si in β-Ga₂O₃ and Zn in GaAs, HSE06 gave only about 12% of that inferred from measurements, and the meta-GGAs about 5%. In our tests on F in ZnO and Al in Si, a cutoff of 620 eV with finer grids moved the meta-GGAs' change of gap, Fermi level and mass by at most 1%. For Al in 54 atoms of Si, a finer k-mesh moved HSE06's by 3%, 1% and under 1%. The array's shape matters. For 147 dopants in two shapes of cell, scaled to one concentration, r²SCAN's change of gap differed by a median of 0.012 eV (28% of it), and for one in ten by over 0.04 eV, or more than its own size. Between two shapes of cell, for 120 donors and acceptors in r²SCAN, the dopant's effect on the Fermi level differed by a median of 0.006 eV (2% of its depth), and for one in ten by over 0.04 eV (9%). Its effect on the mass differed by under 4% of the mass for nine in ten.", "HSE06, a screened hybrid": {"k_mesh": "2×2×2, shifted off Γ", "spin": "It was run without spin.", "outcome": "Each dopant gives 2 free electrons to the host's conduction band, or 1.5×10²¹ cm⁻³.", "undoped_gap_eV": 1.142, "gap_change_eV": -0.133, "conduction_edge": {"shift_eV": -0.214, "weight_kept_percent": 77, "on_the_dopant_percent": 9.8, "split_between": [{"shift_eV": -0.214, "weight_percent": 77}, {"shift_eV": 0.005, "weight_percent": 8}, {"shift_eV": 0.327, "weight_percent": 12}]}, "valence_edge": {"shift_eV": -0.081, "weight_kept_percent": 98, "on_the_dopant_percent": 2.8}, "free_electrons": {"undoped_in_a_uniform_background": {"gap_change_eV": -0.048, "fermi_level_above_the_conduction_edge_eV": 0.363, "optical_mass_in_electron_masses": 0.353, "unscreened_plasma_energy_eV": 2.46}, "undoped_with_rigid_bands": {"fermi_level_above_the_conduction_edge_eV": 0.358, "optical_mass_in_electron_masses": 0.357, "unscreened_plasma_energy_eV": 2.44, "states_at_the_fermi_level_per_eV_cm3": 7.6e+21}}, "scattering_potential_for_electrons_eV_ang3": 35.0, "notes": ["We couldn't follow the unfolded band at the sampled k-points, where the dopant mixes strongly with it or another band crosses it, so it's given no Fermi level or mass."]}, "r²SCAN, a meta-GGA": {"k_mesh": "6×6×6, shifted off Γ", "spin": "It was started with a moment, and lost it.", "outcome": "Each dopant gives 2 free electrons to the host's conduction band, or 1.5×10²¹ cm⁻³.", "undoped_gap_eV": 0.779, "gap_change_eV": -0.082, "conduction_edge": {"shift_eV": -0.172, "weight_kept_percent": 83, "on_the_dopant_percent": 9.1, "split_between": [{"shift_eV": -0.172, "weight_percent": 83}, {"shift_eV": 0.34, "weight_percent": 9}]}, "valence_edge": {"shift_eV": -0.09, "weight_kept_percent": 98, "on_the_dopant_percent": 2.8}, "free_electrons": {"with_the_dopant": {"fermi_level_above_the_conduction_edge_eV": 0.318, "fermi_level_above_the_valence_edge_eV": 1.015, "optical_mass_in_electron_masses": 0.381, "unscreened_plasma_energy_eV": 2.37}, "undoped_in_a_uniform_background": {"gap_change_eV": -0.016, "fermi_level_above_the_conduction_edge_eV": 0.349, "optical_mass_in_electron_masses": 0.366, "unscreened_plasma_energy_eV": 2.42}, "undoped_with_rigid_bands": {"fermi_level_above_the_conduction_edge_eV": 0.349, "optical_mass_in_electron_masses": 0.367, "unscreened_plasma_energy_eV": 2.41, "states_at_the_fermi_level_per_eV_cm3": 7.8e+21}, "rigid_bands'_change_with_spin_orbit_coupling": {"fermi_level's_depth_eV": 0.0, "optical_mass_percent": 0}}, "band_at_the_fermi_surface": {"slope_over_the_undoped_band's": 0.96, "at_each_pair_of_k_points": [0.97, 0.9, 1.02], "with_only_the_seven_nearest_put_down_to_the_array": 0.93, "with_the_array's_own_slowing": 0.89, "weight_kept_percent": 63, "on_the_dopant_percent": 11.0, "mostly_in_its_shell": "s", "on_the_replaced_atom_when_undoped_percent": 1.6}, "scattering_potential_for_electrons_eV_ang3": 21.0, "notes": ["At some of the sampled k-points the unfolded band isn't well defined, and the values rest on the others.", "The mass with the dopant is rough, and may change much with the cell, since the band keeps only 63% of its weight at the sampled k-points."]}, "TASK, a meta-GGA made for band gaps": {"k_mesh": "6×6×6, shifted off Γ", "spin": "It was started with a moment, and lost it.", "outcome": "Each dopant gives 2 free electrons to the host's conduction band, or 1.5×10²¹ cm⁻³.", "undoped_gap_eV": 1.024, "gap_change_eV": -0.127, "conduction_edge": {"shift_eV": -0.221, "weight_kept_percent": 74, "on_the_dopant_percent": 9.7, "split_between": [{"shift_eV": -0.222, "weight_percent": 74}, {"shift_eV": -0.029, "weight_percent": 9}, {"shift_eV": 0.317, "weight_percent": 13}]}, "valence_edge": {"shift_eV": -0.094, "weight_kept_percent": 98, "on_the_dopant_percent": 2.8}, "free_electrons": {"undoped_in_a_uniform_background": {"gap_change_eV": -0.034, "fermi_level_above_the_conduction_edge_eV": 0.363, "optical_mass_in_electron_masses": 0.356, "unscreened_plasma_energy_eV": 2.45}, "undoped_with_rigid_bands": {"fermi_level_above_the_conduction_edge_eV": 0.361, "optical_mass_in_electron_masses": 0.358, "unscreened_plasma_energy_eV": 2.44, "states_at_the_fermi_level_per_eV_cm3": 7.6e+21}}, "scattering_potential_for_electrons_eV_ang3": 37.0, "notes": ["We couldn't follow the unfolded band at the sampled k-points, where the dopant mixes strongly with it or another band crosses it, so it's given no Fermi level or mass."]}, "LAK, a meta-GGA made for gaps and bonding": {"k_mesh": "6×6×6, shifted off Γ", "spin": "It was started with a moment, and lost it.", "outcome": "Each dopant gives 2 free electrons to the host's conduction band, or 1.5×10²¹ cm⁻³.", "undoped_gap_eV": 1.137, "gap_change_eV": -0.109, "conduction_edge": {"shift_eV": -0.194, "weight_kept_percent": 76, "on_the_dopant_percent": 10.0, "split_between": [{"shift_eV": -0.197, "weight_percent": 76}, {"shift_eV": -0.026, "weight_percent": 9}, {"shift_eV": 0.31, "weight_percent": 12}]}, "valence_edge": {"shift_eV": -0.085, "weight_kept_percent": 98, "on_the_dopant_percent": 2.7}, "free_electrons": {"undoped_in_a_uniform_background": {"gap_change_eV": -0.009, "fermi_level_above_the_conduction_edge_eV": 0.341, "optical_mass_in_electron_masses": 0.385, "unscreened_plasma_energy_eV": 2.35}, "undoped_with_rigid_bands": {"fermi_level_above_the_conduction_edge_eV": 0.341, "optical_mass_in_electron_masses": 0.386, "unscreened_plasma_energy_eV": 2.35, "states_at_the_fermi_level_per_eV_cm3": 8.1e+21}}, "scattering_potential_for_electrons_eV_ang3": 28.0, "notes": ["We couldn't follow the unfolded band at the sampled k-points, where the dopant mixes strongly with it or another band crosses it, so it's given no Fermi level or mass."]}, "agreement": "The methods agree on the number of free carriers. At the undoped lattice the gap narrows in HSE06, r²SCAN, TASK and LAK."}, "run_times": ["PBEsol relaxation of a doped cell in VASP, 6 runs (64 atoms): 151 to 350 s each on 8 vCPUs (AMD EPYC, Intel Xeon).", "r²SCAN relaxation of a doped cell in VASP, 3 runs (64 atoms): 456 to 647 s each on 16 vCPUs (AMD EPYC).", "r²SCAN relaxation of a doped cell in VASP (64 atoms): 641 s on 32 vCPUs (AMD EPYC).", "r²SCAN bands of the doped cell in VASP (64 atoms): 474 s on 16 vCPUs (AMD EPYC).", "r²SCAN stress of the doped cell in VASP (64 atoms): 903 s on 16 vCPUs (AMD EPYC).", "r²SCAN stress of the undoped cell in VASP (64 atoms): 514 s on 16 vCPUs (AMD EPYC).", "r²SCAN bands of the doped cell in VASP (64 atoms): 527 s on 32 vCPUs (Intel Xeon).", "r²SCAN bands of the undoped cell in VASP (64 atoms): 405 s on 32 vCPUs (AMD EPYC).", "r²SCAN bands of the undoped cell with carriers in a uniform background in VASP (64 atoms): 288 s on 32 vCPUs (AMD EPYC).", "TASK bands of the doped cell in VASP (64 atoms): 767 s on 32 vCPUs (AMD EPYC).", "TASK bands of the undoped cell in VASP (64 atoms): 375 s on 32 vCPUs (AMD EPYC).", "TASK bands of the undoped cell with carriers in a uniform background in VASP (64 atoms): 309 s on 32 vCPUs (Intel Xeon).", "LAK bands of the doped cell in VASP (64 atoms): 453 s on 32 vCPUs (AMD EPYC).", "LAK bands of the undoped cell in VASP (64 atoms): 400 s on 32 vCPUs (AMD EPYC).", "LAK bands of the undoped cell with carriers in a uniform background in VASP (64 atoms): 629 s on 32 vCPUs (AMD EPYC).", "HSE06 bands of the doped cell in VASP (64 atoms): 1,248 s on 32 vCPUs (Intel Xeon).", "HSE06 bands of the undoped cell in VASP (64 atoms): 1,110 s on 32 vCPUs (AMD EPYC).", "HSE06 bands of the undoped cell with carriers in a uniform background in VASP (64 atoms): 942 s on 32 vCPUs (AMD EPYC)."]}